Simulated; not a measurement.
{"formula": "CaAl2Ge2O8", "space_group": "P-3", "property": "band gap under pressure", "method": {"name": "r²SCAN, from cells of slightly less and more volume with the shape and atoms relaxed, at 0 K", "program": "dft", "known_error": "In our tests of r²SCAN on nine mostly stiff crystals without moments, the gap's dE/d ln V was on average 1.0 eV from the measured one and its dE/dP 7 meV per GPa, though a soft crystal's error per GPa can be many times that."}, "notes": ["The remaining notes are on the crystal's structure and ground state.", "The gap in r²SCAN is typically 20 to 30% too narrow, by our tests."], "values": {"gap_slope_with_pressure_meV_per_GPa": 37.7, "gap_slope_with_log_volume_eV": -3.76, "least_direct_gap_slope_with_log_volume_eV": -3.79, "hydrostatic_bulk_modulus_GPa": 99.7}, "structure": {"cell": {"a": 5.232, "c": 7.496}, "sites": [["Ca", "1a", 0, 0, 0], ["Al", "2d", "1/3", "2/3", 0.2737], ["Ge", "2d", "1/3", "2/3", 0.727], ["O", "2d", "1/3", "2/3", 0.5005], ["O", "6g", 0.0009, 0.3747, 0.8121]], "relaxed_in": "r²SCAN", "starting_structure": "a calculated one, made by putting other elements into a structure from the Materials Project or the Crystallography Open Database and relaxing it with the learned potential PET-OMat"}, "ground_state": {"method": "r²SCAN", "program": "dft", "energy_above_hull_meV_per_atom": 42, "band_gap_eV": 4.5, "magnetic_order": "none"}, "notes_on_the_results": {"notes": ["With 2% less and more volume (steps of 0.02 in ln V), and the shape and atoms relaxed, the pressure changes by +2.11 and −1.88 GPa, which is a bulk modulus of 99.7 GPa. Each 1% of volume changes a by 0.28% and c by 0.44%.", "The r²SCAN gap changes by +77 meV when squeezed and by −73 meV when stretched, so dE/d ln V is −3.76 eV and dE/dP is 37.7 meV per GPa.", "The least direct gap changes by +78 meV when squeezed and by −74 meV when stretched, so its dE/d ln V is −3.79 eV and its dE/dP is 38.0 meV per GPa."]}, "run_times": {"this_property": ["r²SCAN relaxation in a fixed cell, 5 runs (13 atoms, 192 k-points): from 8 s (2 steps) to 13 s (5 steps) on 16 vCPUs (AMD EPYC), summing to 50 s.", "r²SCAN single point with band energies, 3 runs (13 atoms, 48 k-points, bands at 50 k-points): 8 to 13 s each on 4 vCPUs (AMD EPYC), summing to 33 s.", "Together these used 16 vCPU-minutes."]}}